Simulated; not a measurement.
{"formula": "La2MnPt4Ge3", "space_group": "P-4m2", "property": "magnetic ground state among collinear orders", "method": {"name": "r²SCAN", "program": "dft", "known_error": "On metals of V to Ni other than oxides and halides in our tests, it told rightly whether a magnet has a net moment or is an antiferromagnet in 82 of 96, made strong magnets' net moments 14% too large on average, and gave moments to 13 of 22 that have no magnetic order. Its competing phases and elements may have used any of our builds. Put on one zero, their energies agreed within 0.13 meV per atom in nine of ten, but about one magnetic run in fifty ended in another state."}, "notes": ["The moments are spins alone, and a site's is that within a sphere whose radius is about 0.4 of its atom's shortest bond.", "The values with spin–orbit coupling rest on a further run, with no atom moved and the spins started along c. All the others leave it out.", "Plain r²SCAN's moments in the antiferromagnetic metals that we tested were about right where the measured ones are large, but 1 to 2 μB too high where those are about 2 μB or less. Plain r²SCAN also gives moments, small or large, to many metals that have no magnetic order."], "caution": "Some of these results are doubtful; see the notes after them.", "values": {"magnetic_order": "antiferromagnetic", "kind_of_order_is_decided_in_this_method": true, "net_moment_μB_per_formula_unit": 0.0, "site_moments_μB": {"Mn": [3.92, -3.92]}, "with_spin_orbit": {"sizes_of_spin_moments_μB": {"Mn": 3.91}}, "without_it_on_the_same_k_points": {"sizes_of_spin_moments_μB": {"Mn": 3.92}}, "list_of_orders": [{"order": "the ground state's order (spins opposed in all of the Mn–Mn pairs at 4.37 Å and none at 10.26 Å)", "energy_meV_per_magnetic_atom": -83}, {"order": "spins opposed in all of the Mn–Mn pairs at 4.37 Å and half at 10.26 Å", "energy_meV_per_magnetic_atom": -81}, {"order": "spins opposed in all of the Mn–Mn pairs at 4.37 Å and all at 10.26 Å", "energy_meV_per_magnetic_atom": -79}, {"order": "spins opposed in half of the Mn–Mn pairs at 4.37 Å and all at 10.26 Å", "energy_meV_per_magnetic_atom": -60}, {"order": "parallel spins", "energy_meV_per_magnetic_atom": 0}]}, "structure": {"cell": {"a": 4.373, "c": 10.208}, "sites": [["La", "2g", 0, 0.5, 0.2509], ["Mn", "1a", 0, 0, 0], ["Pt", "1c", 0.5, 0.5, 0.5], ["Pt", "1d", 0, 0, 0.5], ["Pt", "2g", 0, 0.5, 0.8711], ["Ge", "1b", 0.5, 0.5, 0], ["Ge", "2g", 0, 0.5, 0.6287]], "relaxed_in": "r²SCAN", "starting_structure": "a calculated one from the Alexandria database"}, "ground_state": {"method": "r²SCAN", "program": "dft", "energy_above_hull_meV_per_atom": 38}, "notes_on_the_results": {"notes": ["By their coarse meshes of k-points, the list's energies can be several meV off.", "Spins are opposed in all of the Mn–Mn pairs at 4.37 Å and in none at 6.18 Å. The spins form alternating (110) layers, 3.1 Å apart.", "This is the lowest state found from eight collinear starts. The list's distances and energies, per Mn, are from rougher runs with fewer k-points, on the structure relaxed from parallel spins. With the two compared states relaxed and with the full k-points, this state lies 96 meV per Mn below parallel spins. The list leaves out further states, from −57 up."]}}